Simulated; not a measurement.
{"material": "amorphous SiO₂/largely crystalline HfO₂ with an oxide layer of 75% Ge and 25% Dy", "family": "dipole layers between amorphous silica and largely crystalline hafnia", "design": {"dopant": "Dy", "codopant": "Ge", "share": 75}, "added_cations_1e14_per_cm2": {"Dy": 1.81, "Ge": 5.44}, "method": "Learned potentials made this structure. NEP89 quenched the two films, and PET-MAD relaxed them, and then, with every mass set to 25 u, melted the middle of the stack at 5000 K, held it at 3200 K for 4.5 ps, cooled it to 1400 K in 9 ps and then to 100 K, and relaxed it. r²SCAN in our DFT code at 500 eV (PAW, Γ point, dipole correction) then relaxed it for up to 12 steps, towards 0.12 eV/Å. Atoms tagged 0 stayed where the potentials put them, and those tagged 2 moved as one body. The undoped stacks' and crystalline oxides' values were calculated beforehand in our DFT code, with the same PAW files. A threshold shift is the vacuum step of a blank, which is the same stack with a layer of HfO₂, less this stack's. The learned potential is poor for open 4f shells, so it melted Y in place of Dy, and only the DFT relaxation tells the two apart. There Dy is trivalent, with its 4f electrons held in the core, so their levels are left out of the gap.", "check_against_measurements": "This method missed its check: for six elements, differences between mean shifts were 0.32 V off, where 0.25 was allowed and predicting no change gives 0.44. That supports a large change's direction, and not its size. The other quantities are unchecked. Measured with Dy alone, in other stacks: about −0.25 V from a 1 nm cap, of which an unknown share reached the interface (Van Elshocht et al., Journal of Vacuum Science and Technology B 27, 209, 2009). No measured shift was compared for Ge.", "limits": "There is no silicon channel, gate metal or fixed charge, and the layer was put at the interface by hand. The potentials have no explicit long-range electrostatics. PET-MAD's energies favour large dipoles more than r²SCAN's do, so it probably exaggerates differences between layers. The slab's free faces can set its gap. The melt's height is fixed by an assumed volume for each oxide, which the added thickness mostly repeats.", "note": "This is one small glass. Its step scatters from glass to glass by 0.6 to 1.2 V, depending on the layer, so only the mean of many is a prediction. A state's shares are as our DFT code divides it among the atoms, and another division would give other shares.", "caution": "Some of these results are doubtful; see the notes after them.", "zero_of_the_shifts": "The blank only adds HfO₂ to HfO₂, which should shift nothing, yet its vacuum step lies 0.26 ± 0.05 V from that of the stack with no layer, for an unknown cause. So the zero of these shifts is unsure by about that much, and those from the blank were mostly more negative than the measured ones. This layer's mean shift is negative from the blank and positive from the stack with no layer, so the calculation doesn't show which way it moves a threshold.", "threshold_shift_of_all_cells_V": {"mean": -0.14, "standard_error": 0.072, "cells": 127, "mean_from_the_stack_with_no_layer": 0.128}, "r2SCAN": {"vacuum_step_hafnia_less_silica_eV": -2.641, "slab_gap_eV": 3.376, "highest_filled_state_shares": {"O": 0.96, "Si": 0.01, "Hf": 0.02, "Ge": 0.01, "Dy": 0.0}, "lowest_empty_state_shares": {"O": 0.41, "Si": 0.0, "Hf": 0.58, "Ge": 0.01, "Dy": 0.01}, "threshold_shift_V": 1.496, "largest_force_left_eV_per_angstrom": 0.095, "dopants": {"Dy": {"effective_coordination_number": 5.2, "oxygen_bond_angstrom": 2.28, "share_of_its_oxygens_on_Si": 0.38, "share_of_its_oxygens_on_Hf": 0.77}, "Ge": {"effective_coordination_number": 4.36, "oxygen_bond_angstrom": 1.788, "share_of_its_oxygens_on_Si": 0.36, "share_of_its_oxygens_on_Hf": 0.52}}, "Si_O_Si_bridges": 39, "oxygens_on_one_Si": 18, "O_O_bonds": 0}, "structure_from_the_learned_potentials": {"cell_angstrom": [10.5, 10.5, 29.0], "elements": "O O O O O O O O O Si O O Si Si O Si Si Si O O O O O O O Si O O O O O Si O O O O O O O O O O Si Si Si O Si O O O Si O O O Si Si O O Si Si Si O Si O Si Si O O Si O Si Si O Hf O O Hf Hf Hf O O Hf Hf O O O O Hf O O O O Hf Hf Hf Hf Hf O O O O Hf Hf O O O Hf O Hf O O O Hf Hf O O Hf O O Hf O Hf O O O Hf Hf O O O O O O Hf O O O O O O O O O O Ge O Dy O O O Ge O O O O Dy O Ge Ge O Ge Ge O O O O O", "tags": "01101110110101000101001000100111001000011100110111111101000100000100111121112212122111121122111111222112222212221121222222121221111122122212111111111111111111111111111", "positions_angstrom": [[2.528, 2.356, 7.706], [0.476, 0.956, 14.168], [8.788, 9.566, 10.763], [9.384, 2.866, 5.434], [1.333, 2.314, 10.044], [9.907, 4.728, 12.226], [6.698, 7.734, 15.372], [5.701, 1.542, 8.092], [3.392, 0.762, 9.681], [1.512, 7.384, 9.871], [9.777, 0.232, 5.703], [0.942, 5.959, 10.47], [1.121, 2.605, 8.48], [0.97, 3.646, 17.915], [4.651, 5.591, 5.164], [5.046, 5.304, 8.318], [5.757, 1.38, 6.479], [10.001, 9.538, 9.675], [10.267, 6.33, 7.519], [3.091, 1.612, 14.605], [6.161, 8.542, 7.821], [0.676, 4.146, 8.324], [5.288, 9.662, 9.783], [8.3, 8.687, 6.152], [2.06, 7.514, 8.304], [2.782, 2.344, 6.088], [2.232, 0.703, 12.097], [6.246, 7.569, 5.378], [6.214, 5.723, 7.286], [6.304, 4.011, 11.915], [0.047, 8.045, 9.753], [9.898, 5.74, 10.992], [2.756, 3.814, 5.4], [6.211, 10.37, 6.004], [5.701, 1.757, 10.553], [10.495, 1.789, 7.639], [9.468, 9.701, 8.158], [2.093, 6.323, 5.995], [4.251, 1.66, 5.866], [2.494, 8.01, 11.003], [0.802, 10.418, 10.03], [6.982, 7.702, 10.204], [6.706, 8.83, 6.324], [8.045, 3.649, 6.02], [2.037, 0.712, 13.71], [7.305, 5.201, 17.022], [3.29, 5.213, 5.982], [2.517, 9.747, 14.183], [9.505, 0.426, 17.759], [4.819, 6.777, 9.135], [3.905, 9.014, 14.601], [5.333, 4.186, 9.454], [7.017, 8.582, 12.628], [9.023, 7.026, 11.676], [1.117, 7.121, 7.033], [5.313, 3.317, 10.845], [1.428, 1.684, 5.439], [7.371, 4.934, 5.192], [9.78, 4.975, 8.285], [2.009, 0.898, 10.52], [6.162, 5.963, 5.681], [6.855, 2.518, 6.043], [9.676, 9.382, 6.587], [8.59, 4.231, 7.46], [10.389, 1.69, 6.007], [5.726, 8.141, 9.293], [3.717, 4.89, 7.512], [0.492, 8.458, 6.342], [7.947, 8.282, 11.356], [9.077, 5.244, 9.703], [5.022, 0.754, 9.47], [9.943, 7.509, 16.916], [3.564, 9.212, 23.836], [6.192, 1.645, 16.254], [4.99, 5.994, 18.006], [2.046, 0.04, 18.236], [1.815, 2.812, 23.406], [1.816, 8.06, 23.404], [10.155, 2.951, 13.527], [7.067, 6.771, 23.772], [9.914, 4.038, 17.761], [3.564, 5.396, 22.306], [5.315, 8.06, 23.404], [7.538, 2.482, 17.368], [5.288, 9.844, 14.324], [9.074, 2.204, 15.287], [5.677, 8.459, 18.498], [0.069, 0.147, 22.305], [2.022, 4.849, 18.335], [5.051, 0.672, 17.809], [0.063, 3.962, 23.83], [5.314, 9.527, 22.016], [0.299, 9.613, 18.537], [4.176, 4.161, 18.484], [6.695, 6.983, 17.131], [1.755, 6.524, 19.596], [8.695, 4.087, 16.111], [7.091, 0.708, 20.084], [0.066, 6.773, 23.772], [3.566, 1.522, 23.778], [1.816, 4.276, 22.014], [3.896, 9.507, 18.037], [9.394, 0.217, 15.556], [8.817, 9.531, 22.012], [1.817, 1.549, 21.824], [8.818, 6.802, 21.818], [8.815, 2.81, 23.399], [0.066, 9.214, 23.83], [5.288, 1.496, 19.716], [7.062, 3.96, 23.825], [5.312, 1.548, 21.818], [7.066, 1.521, 23.769], [9.036, 6.851, 19.79], [5.09, 7.017, 19.747], [5.315, 6.799, 21.821], [4.387, 3.138, 16.711], [5.313, 2.81, 23.399], [8.814, 4.279, 22.011], [8.821, 1.551, 21.816], [0.065, 5.396, 22.304], [1.818, 6.798, 21.821], [7.065, 0.144, 22.303], [10.384, 8.287, 20.035], [3.565, 3.963, 23.832], [3.577, 0.228, 20.198], [7.064, 5.396, 22.304], [3.565, 0.145, 22.31], [7.055, 6.326, 19.984], [5.746, 3.362, 19.319], [3.794, 8.808, 16.239], [3.171, 7.991, 19.307], [3.316, 2.541, 19.453], [1.818, 9.524, 22.012], [8.816, 8.063, 23.4], [7.833, 4.675, 14.249], [3.565, 6.771, 23.776], [0.066, 1.521, 23.776], [5.313, 4.277, 22.01], [0.672, 7.22, 17.95], [7.066, 9.212, 23.829], [3.599, 5.552, 20.174], [0.358, 0.394, 20.163], [1.646, 2.97, 16.596], [0.764, 2.542, 19.118], [7.141, 3.352, 13.3], [1.512, 3.109, 12.845], [9.627, 6.299, 13.815], [3.346, 4.37, 14.422], [10.345, 4.382, 14.852], [3.863, 7.677, 13.688], [3.058, 3.075, 15.535], [6.144, 2.531, 14.504], [8.798, 9.279, 14.307], [1.033, 7.092, 13.376], [3.164, 5.645, 12.016], [8.828, 1.889, 19.184], [7.312, 0.055, 15.759], [6.987, 9.162, 14.343], [2.562, 7.176, 12.61], [8.436, 2.374, 12.667], [2.921, 4.085, 12.697], [1.991, 1.333, 19.782], [8.585, 7.701, 17.938], [9.434, 6.4, 15.957], [10.392, 9.006, 16.473], [3.864, 3.16, 11.557], [10.493, 5.549, 20.172]]}, "structure_after_r2SCAN": {"cell_angstrom": [10.5, 10.5, 29.0], "elements": "O O O O O O O O O Si O O Si Si O Si Si Si O O O O O O O Si O O O O O Si O O O O O O O O O O Si Si Si O Si O O O Si O O O Si Si O O Si Si Si O Si O Si Si O O Si O Si Si O Hf O O Hf Hf Hf O O Hf Hf O O O O Hf O O O O Hf Hf Hf Hf Hf O O O O Hf Hf O O O Hf O Hf O O O Hf Hf O O Hf O O Hf O Hf O O O Hf Hf O O O O O O Hf O O O O O O O O O O Ge O Dy O O O Ge O O O O Dy O Ge Ge O Ge Ge O O O O O", "tags": "01101110110101000101001000100111001000011100110111111101000100000100111121112212122111121122111111222112222212221121222222121221111122122212111111111111111111111111111", "positions_angstrom": [[2.528, 2.356, 7.706], [0.726, 1.115, 14.158], [8.872, 9.646, 10.745], [9.384, 2.866, 5.434], [1.377, 2.344, 10.048], [10.038, 4.849, 12.234], [7.027, 7.882, 15.301], [5.701, 1.542, 8.092], [3.472, 0.808, 9.671], [1.576, 7.44, 9.868], [9.777, 0.232, 5.703], [1.027, 6.015, 10.466], [1.121, 2.605, 8.48], [1.312, 3.9, 17.827], [4.651, 5.591, 5.164], [5.046, 5.304, 8.318], [5.757, 1.38, 6.479], [10.072, 9.591, 9.649], [10.267, 6.33, 7.519], [3.343, 1.767, 14.552], [6.161, 8.542, 7.821], [0.676, 4.146, 8.324], [5.347, 9.671, 9.802], [8.3, 8.687, 6.152], [2.06, 7.514, 8.304], [2.782, 2.344, 6.088], [2.35, 0.786, 12.066], [6.246, 7.569, 5.378], [6.214, 5.723, 7.286], [6.525, 4.054, 11.818], [0.107, 8.095, 9.766], [9.979, 5.812, 10.96], [2.756, 3.814, 5.4], [6.211, 10.37, 6.004], [5.822, 1.753, 10.55], [10.495, 1.789, 7.639], [9.468, 9.701, 8.158], [2.093, 6.323, 5.995], [4.251, 1.66, 5.866], [2.582, 8.113, 10.951], [0.898, 10.446, 9.984], [7.06, 7.743, 10.193], [6.706, 8.83, 6.324], [8.045, 3.649, 6.02], [2.275, 0.858, 13.679], [7.697, 5.457, 17.043], [3.29, 5.213, 5.982], [2.766, 9.906, 14.181], [9.85, 0.684, 17.668], [4.861, 6.771, 9.171], [4.16, 9.157, 14.533], [5.42, 4.166, 9.402], [7.192, 8.684, 12.618], [9.125, 7.1, 11.645], [1.117, 7.121, 7.033], [5.488, 3.332, 10.802], [1.428, 1.684, 5.439], [7.371, 4.934, 5.192], [9.78, 4.975, 8.285], [2.089, 0.94, 10.491], [6.162, 5.963, 5.681], [6.855, 2.518, 6.043], [9.676, 9.382, 6.587], [8.59, 4.231, 7.46], [10.389, 1.69, 6.007], [5.769, 8.143, 9.301], [3.717, 4.89, 7.512], [0.492, 8.458, 6.342], [8.047, 8.351, 11.31], [9.126, 5.258, 9.724], [5.097, 0.764, 9.476], [10.32, 7.78, 16.819], [3.948, 9.548, 23.736], [6.525, 1.818, 16.172], [5.349, 6.263, 17.924], [2.422, 0.321, 18.137], [2.199, 3.147, 23.306], [2.199, 8.396, 23.303], [10.373, 3.138, 13.48], [7.45, 7.107, 23.672], [10.236, 4.228, 17.708], [3.948, 5.732, 22.205], [5.699, 8.395, 23.304], [7.83, 2.702, 17.309], [5.545, 9.986, 14.294], [9.324, 2.387, 15.259], [6.044, 8.736, 18.409], [0.452, 0.482, 22.205], [2.362, 5.114, 18.226], [5.4, 0.912, 17.724], [0.446, 4.298, 23.729], [5.698, 9.862, 21.916], [0.662, 9.9, 18.435], [4.528, 4.43, 18.356], [7.072, 7.229, 17.083], [2.141, 6.798, 19.486], [8.979, 4.277, 16.06], [7.466, 1.001, 20.006], [0.45, 7.108, 23.672], [3.95, 1.858, 23.678], [2.199, 4.611, 21.914], [4.253, 9.752, 17.92], [9.694, 0.392, 15.45], [9.201, 9.866, 21.912], [2.201, 1.885, 21.724], [9.202, 7.137, 21.718], [9.199, 3.145, 23.298], [0.45, 9.549, 23.73], [5.672, 1.788, 19.609], [7.446, 4.296, 23.725], [5.696, 1.883, 21.718], [7.45, 1.856, 23.669], [9.413, 7.157, 19.685], [5.451, 7.301, 19.646], [5.699, 7.134, 21.72], [4.702, 3.351, 16.622], [5.697, 3.146, 23.299], [9.198, 4.614, 21.911], [9.204, 1.886, 21.716], [0.448, 5.731, 22.204], [2.201, 7.133, 21.72], [7.449, 0.48, 22.203], [10.714, 8.612, 19.946], [3.949, 4.299, 23.731], [3.96, 0.523, 20.106], [7.448, 5.731, 22.203], [3.949, 0.481, 22.209], [7.43, 6.634, 19.889], [6.09, 3.656, 19.216], [4.084, 8.942, 16.179], [3.543, 8.273, 19.221], [3.69, 2.828, 19.367], [2.202, 9.86, 21.912], [9.2, 8.398, 23.3], [8.04, 4.783, 14.218], [3.949, 7.106, 23.675], [0.449, 1.857, 23.675], [5.696, 4.612, 21.909], [1.048, 7.516, 17.869], [7.449, 9.547, 23.729], [3.963, 5.836, 20.077], [0.754, 0.673, 20.07], [1.963, 3.205, 16.516], [1.144, 2.82, 19.054], [7.362, 3.466, 13.232], [1.743, 3.262, 12.846], [9.837, 6.502, 13.767], [3.65, 4.54, 14.332], [10.58, 4.583, 14.802], [4.087, 7.839, 13.592], [3.369, 3.252, 15.446], [6.346, 2.648, 14.416], [9.07, 9.427, 14.234], [1.256, 7.247, 13.369], [3.335, 5.781, 11.942], [9.208, 2.186, 19.052], [7.599, 0.212, 15.689], [7.252, 9.326, 14.286], [2.758, 7.313, 12.554], [8.666, 2.468, 12.65], [3.151, 4.226, 12.64], [2.376, 1.61, 19.673], [8.968, 8.007, 17.837], [9.799, 6.639, 15.909], [10.771, 9.271, 16.365], [4.059, 3.236, 11.555], [10.876, 5.869, 20.082]]}, "notes_on_the_results": {"known_limit": "Where our DFT code holds a lanthanide's 4f shell in the core, it uses pslibrary's PAW files with an added f projector. That projector was set by agreement with VASP, so a repeat in VASP isn't wholly independent. "}, "run_times": ["melt and quench of 2 cells with the learned potential PET-MAD, 64 runs (167 atoms): 2,056 to 4,812 s each on 4 vCPUs (AMD EPYC, Intel Xeon).", "r²SCAN relaxation in our DFT code, 127 runs (167 atoms): 103 to 2,742 s each on 16 vCPUs (AMD EPYC, Intel Xeon).", "HSE06 single point in our DFT code, 4 runs (167 atoms): 572 to 2,752 s each on 16 vCPUs (AMD EPYC, Intel Xeon)."]}